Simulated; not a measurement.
{"film": "amorphous In–Ga–Zn oxide (In:Ga:Zn = 5:1:3)", "defect": "two H in an oxygen vacancy", "series": "Pairs of H in oxygen vacancies in amorphous In–Ga–Zn oxide (In:Ga:Zn = 5:1:3), from site to site", "method": "Plane-wave PAW DFT in our DFT code, at the one k-point (¼, ¼, ¼) and at the film's own fixed lattice. r²SCAN found the structures, with the middle of a smooth cutoff at 330 eV in the searches and then at 540 eV. HSE06, DD-PBE0 and HISS are single points at those structures, at 510 eV. DD-PBE0 has 1/ε∞ = 0.255 of exact exchange, by the film's calculated ε∞, and HISS is a double range-separated hybrid. An even number of electrons was relaxed without spin, and then tested for a lower magnetic state in r²SCAN, but in the hybrids only at saddles with a narrow gap. \"HSE06, relaxed\" is no single point, but has each structure converged again in HSE06. At each charge DFT relaxed starting structures about the site, and for a full shell that stayed there a learned potential proposed more. The lowest form at the site was taken, which needn't be the lowest in the cell. Where hops were searched, it then settled, step by step, into any lower minimum that it reaches with its electrons kept, either over less than 0.2 eV or, if that minimum is no hop away, by a way no higher than its lowest hop. Values are for the settled form unless they say otherwise. At charge 0 only forms with both H on metals were searched, and others may lie lower. At +2, which was searched less widely, the pair is H₂, or one H on metal with a hydroxyl near it. A formation energy has the Fermi level at the conduction edge, counts O from ½O₂ and H from ½H₂ at rest, and has Kumagai and Oba's correction for a charge's images. A level (q/q′) is the Fermi level at which those charges tie. Levels are counted from the same method's conduction edge in the perfect cell, with its atoms at rest, so a negative one is in the gap and a positive one in the band. That edge is at Γ, from a 2×2×2 mesh. Electrons that spread over more than a quarter of the atoms are the band's, and give no value. Atoms' shares and charges, lengths and harmonic wavenumbers are r²SCAN's. A free energy adds the ideal gas and three modes for each atom that comes or goes, and no other change in the film's vibrations or edges. To see whether the glass itself had relaxed, each full shell's form was undone, with any missing O put back in the best of up to 25 holes. A form one hop away wasn't, and may include such a gain. It's the end of one of the lowest few hops, and others may end lower. In, Ga and Zn count as bonded to O within 2.65, 2.35 and 2.5 Å, and to H within 2.45, 2.2 and 2.25. A bond to O is broken or made if it passes that by 0.15 Å on both sides. Coordinates are in Å from the O, the vacant site, the H or the middle of two H.", "film's_making": "The film is modelled by 6 cubic, periodic and stoichiometric cells of 168 atoms, with no surface and no hydrogen of their own. A learned potential cooled each from a melt, at 10 K/ps from 1,900 to 700 K, at no pressure. 2 more of this film's cells were dropped for beginning to crystallise. r²SCAN relaxed the cells to zero pressure, though a cube keeps a shear stress of about 1 GPa, and aged them: it put a vacancy (neutral, and +2) or a proton at each O, or a hydride beside each metal atom, relaxed, undid that and relaxed again, and kept any form that was over 0.04 eV lower with no O–O or metal–metal bond. A wider search can still find lower ones. A sputtered or ALD film isn't made so, and its structure may differ.", "known_errors": "At 34 sites r²SCAN's search was repeated with twice the effort and another seed. Of their 60 forms, 49 kept their energy within 0.05 eV. Seven came out lower, by up to 0.4 eV (about 30% of r²SCAN's gap), and four higher, by up to 0.75. Forms in five compositions were relaxed again in cells eight times as large, in r²SCAN at the lower cutoff and with no new search. Some bare vacancies then gave their electrons to the band, and fell by 0.4 to 1.5 eV (30% of r²SCAN's gap or more), so the small cell can hold forms that a film wouldn't. They were all three neutral ones whose filled level lay within 0.3 eV of the conduction edge, three of 13 from there to 0.7, and seven of nine at +1 within 0.6, but none of 13 deeper forms. With electrons kept at the defect, 39 levels moved by 0.05 eV (root mean square; 4% of that gap), and 81 formation energies by 0.06, but 20 others, in which more than five atoms move over 0.5 Å, by 0.18 (15%). At the same structures, 16 r²SCAN levels differed in VASP by 0.04 eV, and 40 formation energies by 0.07 (root mean squares; 3 and 5% of the gap). From each method's conduction edge, 29 levels lay on average 0.57 eV higher in r²SCAN than in the RPA with G₀W₀'s edge, and 0.40 higher in HSE06 (19 and 14% of G₀W₀'s gap). DD-PBE0's and HISS's differed from the RPA's by 2 and 5% of it (root mean squares), though their gaps are 17% wider.", "lab_check": "We found no measured thermodynamic level or formation energy of this defect in an amorphous film, so those and their trends with composition are unchecked. HSE06's gap of amorphous InGaZnO₄ is 21% under measured ones, and DD-PBE0's and HISS's are 8 to 9% over.", "cell": {"atoms": "In40 Ga8 Zn24 O96", "side_Å": 12.97, "film's_density_g/cm³": 6.31}, "site": "cell 5, site 83 (In2GaZn), an O that was chosen at random, apart from its cell's others, but its defect then led to a lower form of the cell, in which it needn't be a typical one", "that_O_in_the_perfect_film": {"its_metals_(and_how_many_O_each_has)": "Ga at 1.98 Å (5 O), Zn at 2.05 Å (5 O), In at 2.14 Å (5 O), In at 2.23 Å (6 O)", "Bader_charge_e": -1.3, "electron's_potential_energy_over_the_mean_at_O_eV": -0.02, "atoms_within_3.5_Å_xyz": "O 0.00 0.00 0.00; Ga -0.39 -1.78 0.78; Zn 0.48 0.96 1.75; In 1.34 1.06 -1.29; In -2.09 0.80 -0.01; O -1.98 -0.84 1.37; O 1.38 2.35 0.64; O -1.27 2.29 1.21; O -0.93 -2.74 -0.68; O 1.49 -2.54 0.51; O 1.88 -0.38 2.34; O 3.06 0.43 -0.40; O -2.77 -0.01 -1.85; O 1.05 0.26 -3.23; In 3.08 -1.23 0.76"}, "cell's_gap_eV": {"r²SCAN": 1.05, "HSE06": 2.1, "DD-PBE0": 2.83, "HISS": 3.01, "HSE06, relaxed": 2.15}, "calculated_static_permittivity_in_the_correction": 14.3, "charges": [{"charge": "+2", "starting_structures": "31, of which 2 went to another place or bonding", "hydrogen_is": "one H on metal and a hydroxyl", "hydrogen": [{"nearest_O_Å": 2.772, "its_metals": "In at 1.79 Å (4 O), In at 2.08 Å (5 O)", "other_H_Å": 2.855, "Bader_charge_e": -0.44}, {"nearest_O_Å": 0.987, "next_O_Å": 1.89, "between_those_O_Å": 2.83, "nearest_O's_metals": "Zn at 2.06 Å (4 O), Zn at 2.09 Å (4 O), In at 2.27 Å (4 O)", "other_H_Å": 2.855, "Bader_charge_e": 0.59}], "from_the_chosen_site_Å": 2.17, "film's_change": {"furthest_move": "O by 0.52 Å", "move_over_0.5_Å": "1 O"}, "H's_wavenumbers_cm⁻¹": [3316, 1607, 1000, 923, 715, 532], "of_which_the_images'_correction_in_r²SCAN_eV": 0.34, "to_add_for_a_free_energy_eV": {"for its O, against 0.2 bar of O₂": {"100 °C": -0.39}, "for its H, against 0.05 bar of H₂": {"100 °C": 0.73}, "note": "Those two gases can't be in equilibrium together. In H₂, water sets a far lower potential for O, which wasn't calculated."}}, {"charge": "+1", "starting_structures": "2, of which 1 trapped their charge elsewhere in the film and 1 gave electrons to the conduction band", "no_form": "r²SCAN found none here, and the hybrids weren't tried."}, {"charge": "0", "starting_structures": "34", "hydrogen_is": "two H on metals", "hydrogen": [{"nearest_O_Å": 2.422, "its_metals": "Ga at 1.63 Å (4 O), Zn at 1.72 Å (4 O)", "other_H_Å": 2.313, "Bader_charge_e": -0.47}, {"nearest_O_Å": 2.65, "its_metals": "In at 1.80 Å (4 O), In at 1.99 Å (5 O)", "other_H_Å": 2.313, "Bader_charge_e": -0.44}], "from_the_chosen_site_Å": 0.25, "film's_change": {"furthest_move": "O by 0.26 Å"}, "H's_wavenumbers_cm⁻¹": [1761, 1676, 995, 889, 688, 535], "to_add_for_a_free_energy_eV": {"for its O, against 0.2 bar of O₂": {"100 °C": -0.39}, "for its H, against 0.05 bar of H₂": {"100 °C": 0.64, "250 °C": 0.88}, "note": "Those two gases can't be in equilibrium together. In H₂, water sets a far lower potential for O, which wasn't calculated."}}], "stable_charge_at_the_conduction_edge,_before_any_hop": {"r²SCAN": "+2", "HSE06": "+2", "DD-PBE0": "+2", "HISS": "+2", "HSE06, relaxed": "+2"}, "those_methods_agree_on_it": true, "notes": ["Adding this defect and undoing it lowered the cell by 0.46 eV in r²SCAN, so the search began again from the lower cell, in which the chosen O may have moved, and all values are counted from that."], "note_on_the_runs": "A run of rough relaxations has up to four, with the time of all and the steps of the longest.", "run_times": ["rough r²SCAN relaxations of a search, in our DFT code, 50 runs (168 to 169 atoms): 43 to 767 s each on 8 vCPUs (AMD EPYC, Intel Xeon).", "relaxations with a learned potential, and not DFT, 4 runs (169 atoms): 6 to 8 s each on one shared H100.", "r²SCAN relaxation and single point, in our DFT code, 4 runs (168 to 169 atoms): 141 to 353 s each on 8 vCPUs (AMD EPYC, Intel Xeon).", "single points in HSE06, DD-PBE0, HISS, with the search for lower states, in our DFT code, 3 runs (168 to 169 atoms): 37 to 38 s each on one H200.", "HSE06 relaxation and single point, in our DFT code, 3 runs (168 to 169 atoms): 20 to 24 s each on one H200.", "r²SCAN force constants by finite differences, in our DFT code, 3 runs (168 to 169 atoms): 166 to 453 s each on 8 vCPUs (AMD EPYC).", "the molecule O₂ in each method, in our DFT code (2 atoms): 43 s on one H200.", "the molecule H₂ in each method, in our DFT code (2 atoms): 44 s on one H200.", "single points in r²SCAN, HSE06, DD-PBE0, HISS, with the search for lower states, in our DFT code (168 atoms): 120 s on one H200.", "single points in HSE06, with the search for lower states, in our DFT code (168 atoms): 39 s on one H200."]}